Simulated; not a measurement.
{"material": "amorphous La₂O₃", "defect": "interstitial Na", "method": "These results are calculated by density functional theory, in the hybrid HSE06 unless a key names another functional. The film is modelled by 6 periodic cells, with no surface, which were chosen from 9 for a low energy and a wide gap. First the learned potential PET-MAD-S 1.6 quenched them from the melt at about 400 K/ps, with springs to keep hot anions from pairing. r²SCAN then aged each by keeping whichever of over 100 local disturbances lowered it, and r²SCAN+rVV10 relaxed it to zero stress. Plain r²SCAN then relaxed its atoms once more. Each site is a random hollow of a cell. The film only relaxes about the defect, and isn't melted or annealed with it, so an impurity that was there during growth may be bonded otherwise. The search can move the defect by a bond or more, and to another place at each charge. Our plane-wave PAW DFT code relaxed each charge at fixed volume and spin, first in r²SCAN (500 eV) from distorted starts and from the neighbouring charges' structures, and then in HSE06 (450 eV) from the best of those, at Γ. Spin–orbit coupling and zero-point motion are left out. Charged cells have Kumagai and Oba's correction, and vertical levels that of Gake et al., both in our own code, with the film's dielectric constants from perturbation theory in r²SCAN, at Γ in one to three of its cells.", "known_error": "In our tests, mostly on vacancies, H and main-group guests in oxides and nitrides, a site's thermodynamic level in HSE06 moved by 0.05 eV in VASP at the same structures (root mean square), by 0.2 in a cell four times as large, and by 0.2 with 60% more starts, which moved a mean of six sites by 0.1. Most hardly moved, and a few by 1 eV or more. Those starts moved HSE06's vertical levels by 0.4 eV, and formation energies in both HSE06 and r²SCAN by 0.2, apart from two sites in Si₃N₄. Where we compared them, HSE06's gaps of such cells lay from about 1.5 eV under measured ones (SiO₂ and AlN) to about 1 over (Nb₂O₅), so whether a level near an edge is in a real film's gap isn't settled.", "check_against_measurements": "In HSE06, eleven vertical levels in amorphous oxides were 0.9 eV from measured absorption, photoemission and detrapping energies (root mean square), which misses our bar of 0.6, though an absorption also has the attraction that these leave out. The error in a change was 1.2 eV, against 2.1 for predicting none. HSE06's thermodynamic levels in two silicate glasses failed against redox potentials in melts: under 80% of pairs were in order, and changes were worse than predicting none. A melt compensates each charge and these cells don't, and the errors follow the defect's charge, by about 1 eV for each unit.", "definitions": "A level is the Fermi level at which two relaxed charges are equal in energy, whatever barrier lies between them. A vertical level keeps the atoms of its first charge, and has no attraction between electron and hole. Each method's edges are its own highest filled and lowest empty levels of the same cell with nothing added. They can be tail states, and they and the film's own traps can lie on the miscoordinated atoms that a fast quench leaves. U is the level at which a charge gains an electron less that at which it loses one. It is given only at sites where every carrier is on or beside the defect, and the spin on the Na changes in both steps with no bond between anions made or broken, so its mean needn't be the difference of the mean levels. A carrier counts as spread if under about half of it lies in a sphere of 15 atoms' volume. So small a cell can't hold a shallow, hydrogen-like state. A state with no unpaired electron is spin-restricted. Each method has its own state of each charge, which is the lowest that it found, except that one with a spread carrier has to be 0.7 eV lower to count, and one with a carrier trapped elsewhere 0.5 eV. Charges that weren't tried can be lower, as the film itself can trap further carriers. A bond is any contact within 0.45 Å of the covalent radii's sum that no third atom bridges at over 80°. Formation energies have the Fermi level at the method's own valence edge, and exchange atoms with bcc Na. They leave out what the glass itself gained, where undoing the defect shows a gain. If the Na held all the change, its formal valence would be the charge. An atom's spin or share is that in its Voronoi cell.", "charges_tried": ["+1", "0"], "site": "6 of 6", "place_angstrom": [8.26, 5.34, 5.27], "the_host_cells_atoms_by_number_of_bonds_in_r2scan": {"La": {"5": 3, "6": 23, "7": 14, "8": 2}, "O": {"3": 3, "4": 44, "5": 16}}, "structure_before_relaxing_made_from_the_r2scan_host": {"lattice_angstrom": [[11.763, 0.133, 0.508], [0.148, 12.619, -0.641], [0.507, -0.644, 12.442]], "positions_angstrom": {"La1": [4.9, 6.65, 0.11], "La2": [3.25, 6.05, 3.95], "La3": [11.26, 0.66, 9.32], "La4": [10.27, 8.8, 2.62], "La5": [2.39, 3.33, 6.77], "La6": [8.41, 4.09, 10.87], "La7": [2.24, -0.14, 11.68], "La8": [8.56, 5.63, 2.0], "La9": [11.44, 1.19, 5.77], "La10": [11.15, 10.33, 11.17], "La11": [7.39, 9.09, 0.15], "La12": [10.57, 4.49, 8.13], "La13": [5.77, 4.69, 7.75], "La14": [5.37, 11.52, 13.13], "La15": [9.02, 0.75, 11.76], "La16": [5.88, 3.0, 1.33], "La17": [10.83, 2.67, 1.48], "La18": [8.22, 11.24, 5.18], "La19": [4.63, 0.29, 8.05], "La20": [3.09, 0.0, 4.68], "La21": [10.42, 10.08, 7.62], "La22": [5.29, 2.91, 4.64], "La23": [7.67, 7.21, 9.2], "La24": [2.41, 2.78, 2.23], "La25": [2.46, 9.59, 0.31], "La26": [1.73, 9.49, 4.25], "La27": [8.2, 12.56, 1.99], "La28": [4.46, 2.84, 10.71], "La29": [0.79, 7.15, 7.1], "La30": [11.17, 6.83, 11.3], "La31": [8.42, 7.64, 5.76], "La32": [1.03, 3.37, 10.28], "La33": [7.15, 10.84, 9.11], "La34": [8.69, 2.94, 4.54], "La35": [11.38, 5.59, 4.7], "La36": [5.13, 8.79, 6.54], "La37": [3.19, 6.36, 9.71], "La38": [1.31, 6.09, 0.81], "La39": [11.7, 11.97, 2.15], "La40": [7.97, 1.79, 7.76], "La41": [2.54, 10.24, 7.99], "La42": [5.28, 9.07, 2.79], "O43": [1.47, 4.91, 2.9], "O44": [10.33, 1.34, 3.71], "O45": [7.55, 0.8, 4.77], "O46": [3.27, 7.17, 1.8], "O47": [4.41, 1.22, 3.04], "O48": [1.11, 7.24, 4.57], "O49": [9.79, 9.48, 5.41], "O50": [9.73, 9.42, 0.28], "O51": [0.74, 4.85, 6.16], "O52": [6.69, 0.79, 0.65], "O53": [1.86, 7.25, 11.5], "O54": [3.02, 7.94, 7.86], "O55": [6.02, 2.31, 9.01], "O56": [9.95, 2.95, 6.5], "O57": [3.56, 10.74, 2.41], "O58": [0.97, 1.09, 1.41], "O59": [6.95, 3.37, 6.25], "O60": [11.13, 8.57, 9.47], "O61": [6.77, 7.31, 1.73], "O62": [8.06, 9.31, 7.71], "O63": [3.36, 11.28, 6.01], "O64": [6.32, 3.8, 12.03], "O65": [1.75, 2.03, 4.67], "O66": [10.68, 6.77, 1.2], "O67": [4.11, 1.57, 6.24], "O68": [8.5, 3.43, 0.53], "O69": [10.13, 4.22, 3.13], "O70": [8.18, 4.81, 8.68], "O71": [12.67, 11.51, 9.62], "O72": [6.72, 9.39, 4.86], "O73": [3.74, 2.07, 0.28], "O74": [3.93, 10.87, 11.56], "O75": [0.88, 9.51, 6.49], "O76": [3.46, 4.86, 11.63], "O77": [0.66, 9.4, 2.09], "O78": [10.22, 12.44, 6.68], "O79": [3.91, 8.33, 4.59], "O80": [7.13, 3.88, 3.13], "O81": [4.99, 10.53, 8.24], "O82": [4.28, 4.15, 2.76], "O83": [9.38, 6.87, 3.82], "O84": [7.45, 9.13, 10.51], "O85": [1.0, 11.84, 3.81], "O86": [10.2, 6.61, 6.96], "O87": [9.74, 0.25, 0.97], "O88": [6.65, 10.83, 1.75], "O89": [8.63, 6.46, 11.32], "O90": [9.62, 11.54, 9.63], "O91": [4.85, 8.98, 0.29], "O92": [0.86, 3.81, 0.19], "O93": [3.5, 4.12, 8.79], "O94": [6.42, 6.92, 7.04], "O95": [0.72, 11.12, -0.45], "O96": [9.54, 11.03, 2.99], "O97": [9.22, 2.01, 9.71], "O98": [11.63, 1.48, 11.48], "O99": [3.16, 1.04, 9.76], "O100": [0.98, 5.73, 9.03], "O101": [10.74, 4.51, 10.67], "O102": [6.94, -0.33, 7.74], "O103": [5.66, 6.17, 9.94], "O104": [4.16, 4.63, 5.79], "O105": [12.28, 2.61, 8.56], "Na106": [8.26, 5.34, 5.27]}}, "gap_in_hse06_ev": 4.62, "gap_in_r2scan_ev": 3.64, "levels": [{"charges": "+1/0", "above_valence_edge_in_hse06_ev": 3.9, "below_conduction_edge_in_hse06_ev": 0.72, "above_valence_edge_in_r2scan_ev": 3.18, "notes_on_hse06": ["Here a carrier lies mainly on the film's atoms beyond the defect's first neighbours at charge 0, in a trap that the film has anyway or that the defect made."]}], "states_in_hse06": [{"charge": "+1", "unpaired_electrons": 0, "lowest_of_the_charges_tried_at_fermi_levels": "below 3.90 eV", "formation_energy_in_r2scan_ev": -2.52, "correction_included_in_hse06_ev": 0.1, "bonds_of_the_added_Na": "O at 2.24, O at 2.25, O at 2.34, O at 2.37, O at 2.42 Å", "unpaired_electrons_tried_in_either_method": [0], "starts": {"HSE06": 1, "r²SCAN": 9}, "largest_force_ev_per_angstrom": 0.026, "relaxed_positions_of_atoms_that_moved_over_0.15_angstrom": {"La1": [4.61, 6.25, 0.7], "La2": [3.04, 6.15, 4.07], "La4": [10.22, 8.84, 2.4], "La9": [11.56, 1.37, 5.81], "La11": [7.02, 8.79, -0.2], "La12": [10.73, 4.43, 8.19], "La13": [5.72, 4.49, 7.8], "La14": [5.23, 11.65, 13.21], "La18": [8.41, 11.47, 5.02], "La19": [4.75, 0.35, 7.95], "La21": [10.52, 10.23, 7.58], "La22": [5.23, 3.14, 4.57], "La23": [7.98, 7.11, 8.82], "La27": [8.16, 11.93, 1.54], "La31": [8.5, 8.0, 5.52], "La32": [1.13, 3.47, 10.37], "La33": [7.13, 10.69, 8.9], "La34": [8.64, 2.59, 4.3], "La35": [11.27, 5.5, 4.79], "La36": [5.04, 8.09, 6.92], "La37": [3.36, 6.43, 9.96], "La38": [1.07, 6.14, 0.89], "La40": [8.11, 1.84, 7.82], "La41": [2.63, 10.33, 7.87], "La42": [5.34, 9.16, 3.04], "O44": [10.56, 1.36, 3.76], "O45": [7.55, 0.51, 4.15], "O46": [3.03, 7.37, 2.02], "O47": [4.35, 1.45, 3.05], "O49": [10.02, 9.74, 5.41], "O50": [9.26, 9.64, 0.28], "O53": [1.62, 7.21, 11.58], "O54": [2.94, 7.93, 8.0], "O56": [9.96, 3.18, 6.26], "O59": [7.01, 3.18, 6.1], "O61": [6.52, 7.35, 1.71], "O62": [8.28, 9.27, 7.6], "O63": [3.22, 11.71, 6.15], "O65": [1.85, 2.17, 4.68], "O66": [10.49, 6.8, 1.07], "O67": [4.21, 1.77, 6.25], "O70": [8.17, 4.59, 8.6], "O72": [7.04, 9.63, 4.51], "O74": [3.92, 10.77, 11.69], "O76": [3.3, 4.71, 11.7], "O78": [10.28, 12.7, 6.68], "O79": [3.93, 8.31, 4.81], "O81": [5.08, 10.26, 7.95], "O82": [4.23, 4.42, 2.56], "O84": [7.29, 8.89, 10.15], "O86": [10.05, 6.47, 6.98], "O88": [6.31, 10.54, 1.27], "O89": [8.65, 6.4, 11.03], "O91": [4.2, 8.09, -0.58], "O92": [0.66, 3.95, 0.28], "O94": [6.88, 6.68, 6.55], "O96": [9.7, 11.03, 2.91], "O98": [11.88, 1.5, 11.48], "O99": [3.4, 0.8, 9.81], "O102": [7.07, -0.25, 7.65], "O103": [5.51, 6.52, 8.84], "O104": [4.15, 4.8, 5.83], "Na106": [8.33, 4.98, 6.3]}}, {"charge": "0", "unpaired_electrons": 1, "carriers": "some trapped elsewhere in the film", "lowest_of_the_charges_tried_at_fermi_levels": "above 3.90 eV", "formation_energy_in_r2scan_ev": 0.66, "bonds_of_the_added_Na": "O at 2.23, O at 2.25, O at 2.33, O at 2.37, O at 2.40 Å", "atoms_with_most_spin": [{"atom": "La33", "spin": 0.25, "from_the_added_atom_angstrom": 6.4, "bonds": "O at 2.22, O at 2.28, O at 2.30, O at 2.55, O at 2.87 Å"}, {"atom": "La15", "spin": 0.24, "from_the_added_atom_angstrom": 6.9, "bonds": "O at 2.34, O at 2.34, O at 2.36, O at 2.41, O at 2.46 Å"}], "unpaired_electrons_tried_in_either_method": [1], "starts": {"HSE06": 2, "r²SCAN": 16}, "largest_force_ev_per_angstrom": 0.005, "relaxed_positions_of_atoms_that_moved_over_0.15_angstrom": {"La1": [4.59, 6.27, 0.68], "La2": [3.04, 6.13, 4.06], "La3": [11.33, 0.68, 9.47], "La4": [10.22, 8.84, 2.44], "La9": [11.54, 1.36, 5.83], "La11": [7.04, 8.8, -0.19], "La12": [10.74, 4.41, 8.2], "La13": [5.71, 4.51, 7.78], "La14": [5.24, 11.67, 13.2], "La15": [8.71, 0.6, 11.67], "La17": [10.75, 2.59, 1.33], "La18": [8.45, 11.46, 5.06], "La21": [10.52, 10.21, 7.6], "La22": [5.23, 3.13, 4.58], "La23": [8.01, 7.11, 8.82], "La27": [8.17, 11.93, 1.6], "La28": [4.54, 2.68, 10.73], "La31": [8.52, 8.0, 5.52], "La32": [1.19, 3.46, 10.37], "La33": [7.06, 10.67, 8.87], "La34": [8.64, 2.59, 4.29], "La35": [11.27, 5.46, 4.79], "La36": [5.02, 8.06, 6.92], "La37": [3.35, 6.42, 9.95], "La38": [1.05, 6.15, 0.9], "La41": [2.61, 10.32, 7.87], "La42": [5.34, 9.16, 3.04], "O44": [10.56, 1.36, 3.75], "O45": [7.59, 0.49, 4.24], "O46": [3.02, 7.37, 2.02], "O47": [4.3, 1.46, 3.07], "O49": [10.07, 9.69, 5.4], "O50": [9.24, 9.65, 0.32], "O52": [6.66, 0.82, 0.94], "O53": [1.61, 7.21, 11.57], "O54": [2.92, 7.91, 7.99], "O56": [9.99, 3.23, 6.21], "O59": [7.02, 3.18, 6.09], "O61": [6.5, 7.37, 1.7], "O62": [8.33, 9.25, 7.58], "O63": [3.21, 11.72, 6.16], "O65": [1.83, 2.16, 4.7], "O66": [10.47, 6.83, 1.07], "O67": [4.2, 1.76, 6.25], "O70": [8.2, 4.59, 8.61], "O72": [7.07, 9.61, 4.48], "O74": [3.9, 10.76, 11.7], "O76": [3.29, 4.69, 11.7], "O78": [10.25, 12.7, 6.67], "O79": [3.92, 8.3, 4.81], "O81": [5.03, 10.22, 7.92], "O82": [4.21, 4.43, 2.58], "O84": [7.32, 8.89, 10.16], "O86": [10.06, 6.45, 6.99], "O87": [9.64, 0.23, 0.77], "O88": [6.3, 10.54, 1.27], "O89": [8.68, 6.4, 11.03], "O91": [4.17, 8.08, -0.6], "O92": [0.59, 3.99, 0.28], "O94": [6.89, 6.68, 6.56], "O96": [9.75, 11.04, 2.94], "O98": [12.01, 1.5, 11.48], "O99": [3.34, 0.88, 9.79], "O102": [7.03, -0.26, 7.61], "O103": [5.5, 6.54, 8.85], "O104": [4.15, 4.79, 5.83], "Na106": [8.34, 4.97, 6.31]}}]}